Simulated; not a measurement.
{"formula": "SrMgSbF", "space_group": "P4/nmm", "property": "point defect", "of": {"defect": "Sr vacancy"}, "method": {"name": "HSE06 supercell at one k-point, with the atoms held where r²SCAN left them after a search in PBEsol, and corrected for its size", "program": "VASP 6.6.1, with our DFT code for the band gap and the permittivities, and pydefect 0.10.1 for the correction"}, "notes": ["Charges from +2 to −2 were calculated, in a supercell of 48 atoms whose images lie 10.0 Å apart. There, at one mean-value k-point, away from Γ, VASP relaxed nine defect structures with PBEsol, and then, with r²SCAN, the best at each charge that the defect held. A relaxation stops, often at its first step in the second functional, once it is predicted to gain under 4 meV more in the first or 8 meV in the second, and that gain is counted. One that runs out of steps may have up to 50 meV left. The size correction (after Kumagai and Oba) uses a static permittivity of 14.8 to 15.7 by axis.", "At a charge of 0 or above, the vacancy's holes can bond the anions around it in many ways. So further starting structures brought those anions together, or moved one towards the empty site. The most promising new structures, if any, were also relaxed in r²SCAN, and count where it finds them clearly lower. A still lower one isn't ruled out.", "A shallow level's depth isn't the hybrid's own, since the model takes its mass and permittivity from the study in r²SCAN.", "The remaining notes are on the crystal's structure and ground state.", "The gap in r²SCAN is typically 20 to 30% too narrow, by our tests.", "With spin–orbit coupling a gap in r²SCAN is usually too narrow, so it needn't be nearer the real one than the gap without."], "caution": "Some of these results are doubtful; see the notes after them.", "values": {"host_band_gap_eV": 1.69, "stable_charges": [0, -1, -2], "transition_levels": [{"charges": "0/-1", "above_valence_band_eV": 0.03, "below_conduction_band_eV": 1.65, "kind": "shallow acceptor"}, {"charges": "-1/-2", "above_valence_band_eV": 0.13, "below_conduction_band_eV": 1.56, "kind": "shallow acceptor"}]}, "structure": {"origin_choice": 2, "cell": {"a": 4.467, "c": 9.442}, "sites": [["Sr", "2c", 0.25, 0.25, 0.3725], ["Mg", "2a", 0.75, 0.25, 0], ["Sb", "2c", 0.25, 0.25, 0.8121], ["F", "2b", 0.75, 0.25, 0.5]], "relaxed_in": "r²SCAN", "starting_structure": "a calculated one from the Alexandria database"}, "ground_state": {"method": "r²SCAN", "program": "our DFT code", "energy_above_hull_meV_per_atom": 24, "magnetic_order": "none"}, "notes_on_the_results": {"notes": ["VASP then ran HSE06 on two of the defect's structures and on the perfect cell, with the atoms held. Those are the states that were stable in r²SCAN or might become so, and the hybrid hasn't tested any other charge. The valence-band top is the perfect cell's highest level, moved by r²SCAN's step from its k-point to the true top, and the gap of 1.7 eV is HSE06's by our DFT code. These values leave out spin–orbit coupling, which narrows the ground state's gap by 0.17 eV.", "As the Fermi level rises through the gap, the defect's charge goes from 0 to −1, then −2. (0/−1) is shallow: no deeper state of its hole was found, and a hydrogen-like model with a calculated band mass of 0.55 free-electron masses binds it by roughly 0.033 eV. (−1/−2) is shallow: no deeper state of its hole was found, and a hydrogen-like model with a calculated band mass of 0.55 free-electron masses binds it by roughly 0.13 eV. No positive state was found to be stable in the gap.", "Counting from the valence-band top, the study from r²SCAN's energies, in the same gap, has (0/−1) shallow, about 0.033 eV from the valence-band top by a hydrogen-like model; (−1/−2) shallow, about 0.13 eV from the valence-band top by a hydrogen-like model.", "At a charge of −2, its 4 nearest F (at first 2.54 Å away) move about 0.35 Å outwards.", "In HSE06 some of the charge is in a band at a charge of −1, so that state is left out.", "These further numbers aren't settled. A state at a charge of −1 isn't counted, since some of the charge is in a band. If it is counted, then by HSE06's own states, at −1 and −2, (−1/−2) lies 0.39 eV above the valence-band top. The energy of so spread a hole depends on the cell. At its one k-point, the perfect crystal's highest filled level lies 0.06 eV below the valence-band top, and the hole gains up to 0.12 eV by exchange with itself."], "on_the_method": {"known_error": "This sort of defect wasn't checked systematically, but donors' levels deeper than 0.1 eV were 0.3 eV from measured ones on average, and anion vacancies' 0.5 eV."}}, "run_times": {"this_property": ["Our DFT code, HSE06 single point with band energies (8 atoms, 75 k-points, bands at 3 k-points): 37 s on 16 vCPUs (AMD EPYC).", "Our DFT code, r²SCAN single point with band energies (8 atoms, 147 k-points, bands at 4 k-points): 7 s on 4 vCPUs (AMD EPYC).", "Our DFT code, r²SCAN DFPT Γ-point phonons, permittivity and Born charges with their ground state (8 atoms, 72 k-points, 200-point k-mesh for the density and further k-points of its own for the field's response): 53 s on 16 vCPUs (AMD EPYC).", "pydefect, finite-size charge corrections, 7 runs: 2 to 4 s each on 4 vCPUs, summing to 18 s.", "Its runs, timed or not, include those on the perfect crystal, and the semilocal search for the defect's structures."]}}